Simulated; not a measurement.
{"formula": "Ce2BeSiC", "space_group": "P2_1/m", "property": "relaxed structure and formation energy", "method": {"name": "r²SCAN", "program": "dft", "known_error": "On alloys and other crystals with few anions or none in our tests, it missed measured formation enthalpies by 0.05 eV per atom and volumes by 1.5% on average. Its competing phases and elements may have used any of our builds. Put on one zero, their energies agreed within 0.13 meV per atom in nine of ten, but about one magnetic run in fifty ended in another state."}, "notes": ["A learned potential took the relaxation's first steps, and DFT finished it. No distortion of lower symmetry was looked for, except any that an order of spins or orbitals brings, so the crystal may be unstable against one.", "The hull is built from a list of measured and predicted phases of these elements, in the same method. Most of those were relaxed by a learned potential and then loosely by DFT, which in a few left the potential's cell as it was.", "The states at the Fermi level are averaged over about 0.1 eV.", "A label such as Ce1 counts that element's sites, in the structure's order.", "Our list of phases has no other structure of this formula, so none was compared.", "r²SCAN leaves the 4f electron of trivalent Ce at the Fermi level, which can make an insulator a metal. A partly filled 4f shell has several states in r²SCAN, and a calculation can end in one that is up to 0.1 eV per atom above the lowest.", "r²SCAN can give a metal moments that are too large, or that the real one lacks, and can choose the wrong order.", "The moment on Ce is the spin alone, without the orbital moment, which opposes the spin and is usually larger."], "structure": {"cell": {"a": 6.46, "b": 3.865, "c": 8.179, "beta": 107.89}, "sites": [["Ce", "2e", 0.2013, 0.25, 0.3908], ["Ce", "2e", 0.2199, 0.25, 0.9643], ["Be", "2e", 0.5491, 0.25, 0.7546], ["Si", "2e", 0.6524, 0.25, 0.2953], ["C", "2e", 0.8288, 0.25, 0.8321]], "relaxed_in": "r²SCAN", "before_relaxation": {"source": "a calculated one from the Alexandria database", "space_group": "P2_1/m", "cell": {"a": 6.352, "b": 3.808, "c": 8.101, "beta": 107.92}, "sites": [["Ce", "2e", 0.2, 0.25, 0.3896], ["Ce", "2e", 0.2245, 0.25, 0.965], ["Be", "2e", 0.5477, 0.25, 0.749], ["Si", "2e", 0.6569, 0.25, 0.2989], ["C", "2e", 0.8321, 0.25, 0.8278]]}}, "values": {"formation_energy_eV_per_atom": -0.501, "energy_above_hull_meV_per_atom": 0, "cohesive_energy_eV_per_atom": 5.31, "band_gap_eV": 0.0, "states_at_fermi_level_per_eV_per_atom": 1.08, "unenhanced_sommerfeld_coefficient_mJ_per_K2_per_mol_of_atoms": 2.54, "density_g_per_cm3": 5.63, "volume_Å3_per_atom": 19.43, "magnetic_order": "ferromagnetic", "kind_of_order_is_decided_in_this_method": true, "net_moment_μB_per_formula_unit": 1.79, "dimensions_of_bonding": 3, "is_polar": false, "nearest_neighbours_Å": {"Be–C": 1.72, "Be–Si": 2.3, "Ce–C": 2.42}, "neighbours": {"Ce1": "2 C at 2.62 Å (95° apart), 3 Be (2 at 2.99 and 1 at 3.13 Å), 4 Si (2 at 3.12, 1 at 3.24 and 1 at 3.39 Å) and 5 Ce (1 at 3.53, 2 at 3.84 and 2 at 3.87 Å)", "Ce2": "3 C (1 at 2.42 and 2 at 2.63 Å), 3 Be (2 at 3.02 and 1 at 3.12 Å), 3 Si (2 at 3.16 and 1 at 3.24 Å) and 7 Ce at 3.53 to 3.87 Å", "Be": "1 C at 1.72 Å, 2 Si at 2.30 Å and 6 Ce at 2.99 to 3.13 Å", "Si": "2 Be at 2.30 Å (115° apart) and 7 Ce at 3.12 to 3.39 Å", "C": "1 Be at 1.72 Å and 5 Ce (1 at 2.42, 2 at 2.62 and 2 at 2.63 Å) [CBeCe₅ octahedron, angles 84 to 99°]"}, "shortest_distances_of_other_pairs_Å": {"Be–Be": 3.87, "Si–Si": 3.87}, "lowest_mixture_of_other_formulas": [{"formula": "Ce2C3", "space_group": "I-43d", "share_of_atoms": 0.333, "formation_energy_eV_per_atom": -0.37, "structure_is_from": "the Materials Project"}, {"formula": "CeBeSi", "space_group": "P6_3/mmc", "share_of_atoms": 0.331, "formation_energy_eV_per_atom": -0.596, "structure_is_from": "OQMD"}, {"formula": "Ce5Si3", "space_group": "I4/mcm", "share_of_atoms": 0.239, "formation_energy_eV_per_atom": -0.633, "structure_is_from": "the Materials Project"}, {"formula": "CeBe13", "space_group": "Fm-3c", "share_of_atoms": 0.097, "formation_energy_eV_per_atom": -0.156, "structure_is_from": "the Materials Project"}], "energy_above_that_mixture_meV_per_atom": -14}, "notes_on_the_results": {"notes": ["Through its 2 C, Ce1 shares an edge with 1 Ce, and corners with 6 Ce (Ce–C–Ce 95 to 169°). Through its 3 C, Ce2 shares edges with 3 Ce, and corners with 6 Ce (Ce–C–Ce 94 to 169°). That count leaves out Be and Si.", "The formation energy is relative to fcc Ce, hcp Be, diamond Si and graphite.", "The relaxed crystal is itself among the listed phases, one from Alexandria."]}, "run_times": {"relaxation_and_ground_state": ["The learned potential PET-MAD, first guess at the structure, which DFT may not use (10 atoms): 16 s on 4 vCPUs (AMD EPYC).", "r²SCAN single point, 2 runs (10 atoms): 6 s (168 k-points, light settings) and 9 s (50 k-points, spin-polarised) on 4 vCPUs (AMD EPYC).", "r²SCAN single point, 34 runs (spin-polarised): from 9 s (20 atoms, 96 k-points, light settings) to 2.7 min (40 atoms, 144 k-points) on 16 vCPUs, summing to 16 min.", "r²SCAN relaxation (10 atoms, 200 k-points, spin-polarised, 7 steps): 36 s on 16 vCPUs (Intel Xeon).", "r²SCAN single point with band energies (10 atoms, 576 k-points, bands at 324 k-points, spin-polarised): 43 s on 16 vCPUs (Intel Xeon).", "Together these used 4.5 vCPU-hours."]}}